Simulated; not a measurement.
{"formula": "GdV2Al20", "space_group": "Fd-3m", "property": "electric field gradients and quadrupole couplings", "method": {"name": "r²SCAN", "program": "dft", "known_error": "In our tests on 74 crystals, none a known magnet or with a U, 83 quadrupole couplings lay typically 10% from the measured ones, but small ones can be far off, and in four salts with nearly degenerate d orbitals Fe's Mössbauer splittings were mostly 1.6 to 3 times too large."}, "notes": ["The gradients are for atoms at rest. Vzz is the tensor's principal value of largest size. A coupling is the size of eQVzz/h, for the isotope's tabulated quadrupole moment Q (Stone, IAEA, INDC(NDS)-0833, 2021). A site's number counts its element's sites in the structure's order.", "Spin–orbit coupling is left out, which can move the gradients at and beside Gd. In our tests it moved some heavy elements' by next to nothing, and Bi's in Bi₂Se₃ by over half.", "The gradients are those of the magnetic state, whose order, uneven filling of the orbitals or slight distortion can give a site a gradient or an asymmetry that the structure's symmetry forbids. Where it makes a site's atoms differ, the largest is given. An NQR line leaves out the hyperfine field of that order, which would split it.", "The remaining notes are on the crystal's structure and ground state.", "r²SCAN can choose the wrong magnetic order in a metal."], "caution": "Some of these results are doubtful; see the notes after them.", "values": {"sites": {"Gd": {"Vzz_1e21_V_per_m2": null}, "V": {"Vzz_1e21_V_per_m2": -2.41, "asymmetry": 0.01, "isotope": "51V", "quadrupole_coupling_size_MHz": 3.03, "highest_NQR_line_MHz": 0.65}, "Al1": {"Vzz_1e21_V_per_m2": -1.25, "asymmetry": 0.01, "Vzz_axis": "along ⟨111⟩ (towards a neighbouring Gd)", "isotope": "27Al", "quadrupole_coupling_size_MHz": 4.43, "highest_NQR_line_MHz": 1.33}, "Al2": {"Vzz_1e21_V_per_m2": -3.55, "asymmetry": 0.19, "Vzz_axis": "along ⟨110⟩ (towards a neighbouring V)", "isotope": "27Al", "quadrupole_coupling_size_MHz": 12.6, "highest_NQR_line_MHz": 3.75}, "Al3": {"Vzz_1e21_V_per_m2": 1.64, "asymmetry": 0.34, "Vzz_axis": "along ⟨110⟩", "isotope": "27Al", "quadrupole_coupling_size_MHz": 5.82, "highest_NQR_line_MHz": 1.71}}}, "structure": {"origin_choice": 2, "cell": {"a": 14.405}, "sites": [["Gd", "8a", 0.125, 0.125, 0.125], ["V", "16d", 0.5, 0.5, 0.5], ["Al", "16c", 0, 0, 0], ["Al", "48f", 0.4869, 0.125, 0.125], ["Al", "96g", 0.0588, 0.0588, 0.3257]], "relaxed_in": "r²SCAN", "starting_structure": "a calculated one from the Open Quantum Materials Database"}, "ground_state": {"method": "r²SCAN", "program": "dft", "energy_above_hull_meV_per_atom": 0, "magnetic_order": "antiferromagnetic", "kind_of_order_is_decided_in_this_method": false}, "notes_on_the_results": {"notes": ["In 10²¹ V/m², Vzz comes out as −0.05 (asymmetry 0.88) at Gd. That isn't given as a value, since it changes much with the k-points.", "By Löwdin's projections, Al1's p orbital along the axis of Vzz holds 0.69 electrons, and the two across it 0.60 each on average; Al2's p orbital along the axis of Vzz holds 0.83 electrons, and the two across it 0.67 each on average; Al3's p orbital along the axis of Vzz holds 0.67 electrons, and the two across it 0.74 each on average. These counts move charge from anions to cations, so they compare only between sites with like neighbours, and to about 0.03 electron. In our tests an imbalance of under 0.2 electron followed the gradient poorly.", "At V, a coarser mesh of k-points may change the gradient by up to a quarter, or by 0.04 × 10²¹ V/m² where it is small.", "Where the asymmetry is near 1, Vzz's sign and axis say little.", "The remaining notes are on the crystal's structure and ground state.", "The magnetic order is undecided, since the lowest states are too close to rank with confidence."]}, "run_times": {"this_property": ["r²SCAN single point with electric field gradients, 2 runs (92 atoms, spin-polarised): 3.6 min (36 k-points) and 9.2 min (72 k-points) on 16 vCPUs (AMD EPYC).", "r²SCAN single point (92 atoms, 64 k-points, spin-polarised): 15 min on 16 vCPUs (AMD EPYC).", "Together these used 7.3 vCPU-hours."]}}